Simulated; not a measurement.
{"step": "CH3C(CH3)N* + O* → CH3C(CH2)N* + OH*", "face": "Mo(321)", "about": "Part of a network of reactions for the thermal atomic layer deposition of Mo on itself. The slab was cut from the crystal at rev-vdW-DF2's lattice (a = 3.149 Å), and is 8.2 Å thick, with its lowest 45% of atoms held. It has narrow (110) terraces, between close-packed steps. In rev-vdW-DF2's tests of this slab with Cl, CO and an adatom, a finer k-mesh than the energies' moved an energy of adsorption by up to 0.02 eV (0.9%), a wider cell (where the site was the same) by 0.010 eV (0.5%), and more held layers by 0.007 eV (0.4%), where the percentages are of those energies' mean size.", "method": "Plane-wave PAW DFT in our DFT code. rev-vdW-DF2 made the structures and vibrations, from starts that learned potentials proposed, and r²SCAN+rVV10, optB88-vdW and RPBE are single points on those structures. optB88-vdW is close kin to rev-vdW-DF2, so their agreement shows little, and RPBE has no dispersion, so it binds large fragments too weakly. A star marks what is adsorbed. Each fragment is alone in its cell on a clean face, where a film that grows is crowded and rough. Energies are electronic, with no zero-point energy unless they say so. The slab is Mo66, with its lowest 30 atoms held, in a cell of 1.11 nm² by 25 Å, with a dipole correction. Its k-mesh is 2×2 shifted for structures and 3×3 for energies, which are extrapolated from a Gaussian smearing of 0.2 eV. Each energy had a search for lower electronic states. rev-vdW-DF2's also tested for a magnet, and the other methods have spin only where it found one. Wavenumbers are with the slab held still, so by the reduced mass the stretch of a bond to one of its atoms is too low, by up to about half where that atom is much the lighter. Reactants and products are each at their lowest found, and apart, from runs that aren't among those timed here. Atoms count as bonded within 1.22 times the sum of their covalent radii plus 0.1 Å, and hollows of different stacking aren't told apart.", "search": "The learned potential PET-MAD began 18 scans and 40 guesses with the bonds half made, and refined the lowest, which it also tried at 24 other places. Another learned potential climbed from 32 copies of the lowest tops. DFT tried 2 of the lowest paths, and a lower one may exist. Moves between sites and conformers are taken to be faster than the step. One calculator jumped between all these structures, which is the likely cause of any warning on its trajectory's energy.", "known_errors": ["Against 15 barriers of small molecules on Ru, Rh, Ir and NiAl, derived from measurements (three are those of functionals that match molecular beams, one of them RPBE), the mean absolute error was 0.41 eV (46% of the mean size) in rev-vdW-DF2, 0.50 (55%) in r²SCAN+rVV10, 0.35 (39%) in optB88-vdW and 0.16 (18%) in RPBE. On average rev-vdW-DF2 put the 7 from the gas 0.56 eV (77%) too low, the 5 splittings on the surface 0.29 eV (31%) too low and the 3 recombinations 0.28 eV (22%) too high. In rev-vdW-DF2, 29 differences between them of over 0.2 eV (0.87 on average) were 58% off, and 86% had the right sign. So rev-vdW-DF2 missed our pass mark (0.2 eV and 25%, with differences under 50% off and 85% right in sign). RPBE met it. Trends between faces are barely tested. No measured case had a halogen, a precursor or a large ligand, or was on Mo or a silicide.", "A random 162 steps were searched again on PET-MAD alone, about three times as hard and from another seed. In rev-vdW-DF2 its top was over 0.1 eV lower (about 14% of a typical barrier) in 24, and that much higher in 11. Only 10 of the lower ones were converged saddles that lead to the products, and those were at most 0.5 eV lower.", "As a test of the program alone, VASP made r²SCAN+rVV10 single points on the same structures for 1099 steps of smaller fragments without spin. Its barriers differed from our DFT code's by a mean 0.004 eV (0.6% of their mean size), and by at most 0.03."], "outcome": "The top is a saddle that was converged on DFT's forces, with a negative curvature along its mode. DFT relaxations from its two sides gave the structures before and after it. Those could stop at 0.05 eV/Å, so either may be a shelf and no true minimum.", "top_above_the_reactants_eV": {"rev-vdW-DF2": 1.12, "r²SCAN+rVV10": 1.12, "optB88-vdW": 1.26, "RPBE": 1.37, "range": "0.25 eV, 21% of their mean size (0.14 eV without RPBE)"}, "reaction_energy_eV": {"rev-vdW-DF2": 0.02, "r²SCAN+rVV10": -0.03, "optB88-vdW": 0.1, "RPBE": 0.16, "range": "0.19 eV, of values near zero (0.13 eV without RPBE)", "signs": "too near zero to tell"}, "rates": {"about": "By transition-state theory, at kT/h over the highest in free energy of the top and the two sides, with no tunnelling, diffusion or count of equivalent paths. Where two fragments meet, a constant is per site, and is to be multiplied by both coverages. The adsorbate's atoms vibrate harmonically on a rigid slab, with imaginary modes and those under 50 cm⁻¹ raised to that, which understates the entropy of what is loosely bound.", "°C": [200, 300, 400], "forward": {"rev-vdW-DF2_zero_point_change_to_the_top_eV": -0.16, "rev-vdW-DF2_prefactor_over_the_top_at_300_°C_per_s": "2.3e+12", "log10_rate_constant_per_s": {"rev-vdW-DF2": [2.0, 3.8, 5.1], "r²SCAN+rVV10": [2.0, 3.8, 5.1], "optB88-vdW": [0.5, 2.6, 4.1], "RPBE": [-0.6, 1.7, 3.3], "range": [2.6, 2.1, 1.8], "range_without_RPBE": [1.5, 1.2, 1.0]}}, "backward": {"rev-vdW-DF2_zero_point_change_to_the_top_eV": -0.12, "rev-vdW-DF2_prefactor_over_the_top_at_300_°C_per_s": "3.3e+12", "log10_rate_constant_per_s": {"rev-vdW-DF2": [2.0, 3.9, 5.1], "r²SCAN+rVV10": [1.5, 3.4, 4.7], "optB88-vdW": [1.3, 3.3, 4.6], "RPBE": [0.8, 2.9, 4.3], "range": [1.2, 1.0, 0.8], "range_without_RPBE": [0.7, 0.6, 0.5]}}}, "in_rev-vdW-DF2": {"apart": {"CH3C(CH3)N*": "C to 1 Mo; N to 3 Mo", "O*": "O to 3 Mo", "CH3C(CH2)N*": "C to 2 Mo (×2); H to 1 Mo; N to 3 Mo", "OH*": "O to 2 Mo"}, "along_the_path": {"before": {"eV_against_the_top_on_the_structures_mesh": -0.98, "parting_C1–H4_Å": 1.1, "forming_H4–O11_Å": 2.52, "bonded": "C to 2 Mo; C to 1 Mo; H to 1 Mo; N to 3 Mo; O to 2 Mo"}, "top": {"eV_against_the_top_on_the_structures_mesh": 0.0, "parting_C1–H4_Å": 1.4, "forming_H4–O11_Å": 1.22, "bonded": "C to 1 Mo (×2); H to 1 Mo (×2); C to 2 Mo; N to 3 Mo; O to 2 Mo"}, "after": {"eV_against_the_top_on_the_structures_mesh": -0.73, "parting_C1–H4_Å": 2.46, "forming_H4–O11_Å": 0.97, "bonded": "C to 1 Mo (×2); C to 2 Mo; H to 1 Mo; N to 3 Mo; O to 2 Mo"}}, "at_the_top": {"bonds_to_the_slab_Å": {"C1–Mo(s)": [2.41], "H4–Mo(s)": [1.97], "C5–Mo(s)": [2.54, 2.58], "C6–Mo(s)": [2.58], "H8–Mo(s)": [2.02], "N10–Mo(s)": [2.08, 2.09, 2.14], "O11–Mo(s)": [1.94, 2.14]}, "own_bonds_Å": {"C1–H4": 1.4, "C1–C5": 1.5, "C5–C6": 1.52, "C6–H8": 1.17, "C5–N10": 1.41, "H4–O11": 1.22}, "bader_charge_e": -2.02, "bader_charges_e": {"C1": -0.32, "C5": 0.2, "C6": -0.05, "N10": -1.24, "O11": -1.08}, "work_function_eV": {"clean": 4.45, "with_it": 4.18}, "d_band_centre_of_the_bonded_atoms_when_clean_eV": -0.18, "largest_move_of_a_slab_atom_Å": 0.18, "wavenumbers_cm-1": "1350i 94 143 175 224 256 268 325 388 391 474 523 554 585 649 829 923 944 1003 1047 1090 1161 1229 1302 1361 1381 1520 1652 2181 2910 2928 2993 3011", "structure_Å": "C1 0.00 0.00 1.92; H2 1.09 0.18 2.00; H3 -0.45 -0.09 2.91; H4 0.21 -1.38 1.82; C5 -0.64 1.11 1.14; C6 -1.75 1.85 1.88; H7 -1.71 1.65 2.96; H8 -2.87 1.65 1.62; H9 -1.68 2.93 1.67; N10 0.19 1.88 0.31; O11 0.24 -2.58 1.58; Mo(s) -0.81 -1.40 0.14; Mo(s) -0.84 1.17 -1.43; Mo(s) -2.82 0.39 0.05; Mo(s) 0.11 3.70 -0.69; Mo(s) 2.03 1.67 -0.65; Mo(s) 1.12 -3.45 0.09"}}, "run_times": ["a search for a fragment's poses with the learned potential PET-MAD (76 atoms): 363 s on 16 vCPUs (AMD EPYC).", "a search for a step's saddles with the learned potential PET-MAD (77 atoms): 1,316 s on 16 vCPUs (AMD EPYC).", "rev-vdW-DF2 search for a saddle and its ends in our DFT code, with the learned potential PET-MAD choosing the steps (77 atoms): 1,503 s on 16 vCPUs (Intel Xeon).", "rev-vdW-DF2 relaxation of a slab in our DFT code (66 atoms): 29 s on 16 vCPUs (AMD EPYC).", "rev-vdW-DF2 single point on a slab in our DFT code, with a search for lower electronic states, 3 runs (66 to 77 atoms): 16 to 519 s each on 16 vCPUs (AMD EPYC, Intel Xeon).", "r²SCAN+rVV10 single point on a slab in our DFT code, with a search for lower electronic states, 2 runs (66 to 77 atoms): 117 to 153 s each on 16 vCPUs (AMD EPYC).", "optB88-vdW single point on a slab in our DFT code, with a search for lower electronic states, 2 runs (66 to 77 atoms): 36 to 80 s each on 16 vCPUs (AMD EPYC).", "RPBE single point on a slab in our DFT code, with a search for lower electronic states, 2 runs (66 to 77 atoms): 34 to 60 s each on 16 vCPUs (AMD EPYC).", "searches for saddles and their ends with a learned potential, and not DFT (77 atoms): 23 s on one shared H100.", "rev-vdW-DF2 force constants of an adsorbate by finite differences in our DFT code, 2 runs (77 atoms): 958 to 1,724 s each on 16 vCPUs (Intel Xeon)."]}